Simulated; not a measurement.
{"material": "amorphous TaYO₄ on Si", "family": "amorphous insulators on silicon, germanium and other cubic channels", "design": {"channel": "Si", "host": "Y", "guest": "Ta", "share": 0.5, "nitrogen": 0}, "what": "one cell of amorphous TaYO₄", "formula": "Ta16Y16O64", "method": "Quenched from the melt with the learned potential PET-MAD, which also gave the vibrations, and relaxed with its cell in r²SCAN (our DFT code). The gap with vibrations is from one snapshot, so its difference from the gap at rest is noisy. A gap is at Γ. It passes over one filled level for every 20 anions, and up to as many empty ones that are spread over fewer than ten atoms. The optical permittivity is from r²SCAN in VASP.", "check_against_measurements": {"summary": "This method failed its check, against internal photoemission from one group on 12 channels and photoemission from seven groups on silicon. Between channels, a change in the insulator's conduction edge over the channel's valence edge was 0.68 eV off (root mean square), where 0.5 was allowed and predicting no change gives 0.70. A change of insulator was 0.69 eV off for electrons, against 0.64, and 0.87 for holes, against 0.92. Without silica, both were about twice as far off as predicting no change. Against internal photoemission, the conduction edges of insulators other than silica lay 0.5 eV too low on silicon, on average, and 0.5 eV too high on germanium. Barriers for holes were 0.7 eV too high on average, and Al₂O₃'s and HfO₂'s on silicon 0.9 to 2.3 eV too high. Nine of the alloy channels weren't compared, SiGe among them. The channel's gap, which the barrier for electrons subtracts, is unchecked, as are the density, the permittivity and the bonds.", "properties": {}}, "caveats": ["By our own rule, a cell is partly crystallised if its cations' strongest Bragg peak is over half a perfect crystal's. Glassy ones have 0.15 to 0.4 of it, and some lie between.", "The hybrid's gaps of these glasses can miss those of real films by about 2 eV either way. Silica's is 9.9 eV against a measured 8.9 (Afanas'ev and Stesmans, 2000)."], "quench_ps": 14.4, "partly_crystallised": false, "density_g_cm3": 6.776, "optical_permittivity_zz": 3.999, "gap_ev": {"r2scan": 4.428, "hse06": 5.529, "dielectric_dependent_pbe0": 6.303, "dielectric_dependent_pbe0_with_vibrations": 6.068}, "cations": {"Ta": {"anions_around": 5.75, "median_bond_angstrom": 1.963}, "Y": {"anions_around": 7.188, "median_bond_angstrom": 2.342}}, "largest_force_left_ev_angstrom": 0.054, "structure_from_learned_potential": {"lattice_angstrom": [[10.966, 0.0, 0.0], [0.0, 10.966, 0.0], [0.0, 0.0, 10.966]], "sites_fractional": [["Ta", 0.4907, 0.7793, 0.9125], ["O", 0.6281, 0.9424, 0.6552], ["O", 0.7923, 0.2654, 0.7911], ["O", 0.942, 0.6122, 0.6654], ["Ta", 0.5908, 0.3386, 0.2471], ["Y", 0.2807, 0.5018, 0.9428], ["Y", 0.3051, 0.223, 0.1586], ["Y", 0.884, 0.4065, 0.6563], ["O", 0.5344, 0.5239, 0.2802], ["O", 0.9634, 0.4331, 0.1901], ["O", 0.1135, 0.9081, 0.9899], ["Y", 0.8295, 0.109, 0.1471], ["O", 0.4654, 0.0592, 0.4876], ["O", 0.6861, 0.1674, 0.985], ["O", 0.343, 0.28, 0.5609], ["Y", 0.5078, 0.7156, 0.2084], ["Y", 0.6763, 0.1748, 0.4803], ["O", 0.883, 0.9261, 0.2334], ["Ta", 0.331, 0.4778, 0.2876], ["O", 0.112, 0.1788, 0.4803], ["O", 0.6947, 0.9774, 0.4238], ["O", 0.7096, 0.2082, 0.2762], ["O", 0.8616, 0.2399, 0.5372], ["O", 0.5787, 0.2119, 0.6621], ["O", 0.4787, 0.5196, 0.6226], ["Ta", 0.8045, 0.8626, 0.3709], ["O", 0.7132, 0.7533, 0.2768], ["O", 0.8581, 0.4707, 0.9322], ["Y", 0.2688, 0.765, 0.4259], ["Ta", 0.9786, 0.5281, 0.0556], ["Ta", 0.0531, 0.253, 0.9061], ["O", 0.6096, 0.7169, 0.0399], ["O", 0.4378, 0.6094, 0.8693], ["O", 0.0933, 0.4134, 0.9496], ["Ta", 0.9822, 0.9275, 0.8756], ["Ta", 0.4202, 0.2275, 0.7292], ["O", 0.0579, 0.083, 0.8257], ["Ta", 0.0792, 0.7038, 0.7283], ["O", 0.3463, 0.3712, 0.7892], ["O", 0.1211, 0.8688, 0.7539], ["Ta", 0.5248, 0.8796, 0.5183], ["O", 0.3147, 0.5525, 0.4467], ["O", 0.7139, 0.5229, 0.6633], ["O", 0.2638, 0.1145, 0.3221], ["O", 0.3441, 0.4287, 0.1115], ["Y", 0.2639, 0.0117, 0.8795], ["Y", 0.7718, 0.7877, 0.6771], ["O", 0.8607, 0.9723, 0.9874], ["O", 0.3718, 0.0323, 0.0668], ["O", 0.4682, 0.1394, 0.8708], ["O", 0.6434, 0.9846, 0.1526], ["O", 0.6861, 0.3884, 0.1079], ["Y", 0.1893, 0.7764, 0.126], ["O", 0.1995, 0.197, 0.979], ["Y", 0.6833, 0.0777, 0.7918], ["Ta", 0.3028, 0.1174, 0.4929], ["O", 0.9318, 0.7629, 0.8362], ["O", 0.6028, 0.4075, 0.8654], ["O", 0.953, 0.9873, 0.4589], ["O", 0.6302, 0.3576, 0.4207], ["O", 0.508, 0.2161, 0.1365], ["O", 0.1921, 0.3779, 0.2922], ["O", 0.1346, 0.6128, 0.0372], ["O", 0.3946, 0.8052, 0.5842], ["O", 0.0392, 0.2964, 0.7367], ["Y", 0.7701, 0.8138, 0.0826], ["O", 0.3816, 0.869, 0.8248], ["Ta", 0.569, 0.5437, 0.7611], ["Ta", 0.5391, 0.0651, 0.0458], ["Ta", 0.0861, 0.0301, 0.3589], ["O", 0.0683, 0.4564, 0.5223], ["Ta", 0.7436, 0.3388, 0.9441], ["O", 0.152, 0.8884, 0.2862], ["O", 0.6239, 0.7109, 0.7898], ["O", 0.3129, 0.6537, 0.2417], ["Y", 0.0095, 0.3322, 0.3622], ["O", 0.4569, 0.8364, 0.3585], ["O", 0.0087, 0.1485, 0.255], ["Y", 0.6437, 0.5469, 0.4682], ["O", 0.8513, 0.5065, 0.443], ["O", 0.4214, 0.3235, 0.312], ["O", 0.2078, 0.971, 0.501], ["O", 0.3016, 0.1037, 0.6939], ["O", 0.9137, 0.2387, 0.0065], ["O", 0.3814, 0.7768, 0.0505], ["Ta", 0.9889, 0.6128, 0.4701], ["O", 0.5968, 0.9354, 0.9241], ["O", 0.0679, 0.6535, 0.3317], ["Y", 0.2625, 0.4615, 0.6104], ["O", 0.8827, 0.7614, 0.4931], ["O", 0.1285, 0.7039, 0.563], ["O", 0.191, 0.5859, 0.772], ["O", 0.8626, 0.9757, 0.733], ["O", 0.6437, 0.7469, 0.5171], ["Y", 0.9908, 0.1123, 0.6276], ["O", 0.9068, 0.6748, 0.0926]]}, "structure_after_r2scan": {"lattice_angstrom": [[10.552, 0.133, -0.183], [0.133, 10.802, -0.099], [-0.183, -0.099, 11.489]], "sites_fractional": [["Ta", 0.4907, 0.7668, 0.9292], ["O", 0.6195, 0.9291, 0.6588], ["O", 0.8419, 0.3024, 0.8175], ["O", 0.9427, 0.6166, 0.6587], ["Ta", 0.5979, 0.3284, 0.2584], ["Y", 0.2754, 0.4678, 0.9379], ["Y", 0.3003, 0.2227, 0.1508], ["Y", 0.8894, 0.394, 0.6454], ["O", 0.5405, 0.5161, 0.2785], ["O", 0.97, 0.4563, 0.182], ["O", 0.1295, 0.9027, 0.9708], ["Y", 0.8257, 0.1268, 0.1431], ["O", 0.4585, 0.0565, 0.4925], ["O", 0.6797, 0.1686, 0.9695], ["O", 0.3426, 0.2819, 0.5523], ["Y", 0.5178, 0.7154, 0.2137], ["Y", 0.6716, 0.1671, 0.4914], ["O", 0.8971, 0.9511, 0.2458], ["Ta", 0.3355, 0.4794, 0.2774], ["O", 0.1017, 0.185, 0.4646], ["O", 0.6848, 0.9667, 0.4328], ["O", 0.7174, 0.1961, 0.2968], ["O", 0.8526, 0.2098, 0.5738], ["O", 0.5812, 0.2048, 0.6673], ["O", 0.4604, 0.5337, 0.6505], ["Ta", 0.816, 0.875, 0.3761], ["O", 0.7284, 0.7672, 0.2742], ["O", 0.8196, 0.5107, 0.9735], ["Y", 0.2564, 0.7643, 0.4169], ["Ta", 0.9838, 0.5475, 0.054], ["Ta", 0.0347, 0.2707, 0.885], ["O", 0.6223, 0.7135, 0.0524], ["O", 0.4443, 0.5935, 0.8932], ["O", 0.0488, 0.4449, 0.915], ["Ta", 0.9782, 0.9265, 0.8754], ["Ta", 0.4085, 0.2176, 0.7131], ["O", 0.0505, 0.0889, 0.836], ["Ta", 0.0889, 0.7078, 0.7245], ["O", 0.345, 0.3648, 0.7743], ["O", 0.1117, 0.8828, 0.7334], ["Ta", 0.5172, 0.8729, 0.5208], ["O", 0.3521, 0.541, 0.4427], ["O", 0.7057, 0.51, 0.6656], ["O", 0.2564, 0.1136, 0.3097], ["O", 0.3528, 0.4242, 0.1137], ["Y", 0.2667, 0.0106, 0.8629], ["Y", 0.7665, 0.7678, 0.6775], ["O", 0.8667, 0.9749, 0.9912], ["O", 0.3622, 0.0491, 0.0464], ["O", 0.4559, 0.1249, 0.8503], ["O", 0.6482, 0.9932, 0.1428], ["O", 0.7063, 0.3578, 0.1267], ["Y", 0.1833, 0.7763, 0.115], ["O", 0.1979, 0.2521, 0.9658], ["Y", 0.6775, 0.0656, 0.7895], ["Ta", 0.2916, 0.1266, 0.472], ["O", 0.9489, 0.753, 0.8384], ["O", 0.6053, 0.3938, 0.8704], ["O", 0.9523, 0.9887, 0.4566], ["O", 0.6278, 0.3525, 0.4304], ["O", 0.5145, 0.2127, 0.137], ["O", 0.1917, 0.3851, 0.286], ["O", 0.1604, 0.5923, 0.0463], ["O", 0.3772, 0.8099, 0.5778], ["O", 0.0613, 0.2915, 0.7213], ["Y", 0.7794, 0.8237, 0.0929], ["O", 0.3707, 0.8443, 0.8338], ["Ta", 0.5736, 0.5367, 0.7763], ["Ta", 0.5399, 0.0703, 0.0326], ["Ta", 0.0704, 0.0302, 0.3398], ["O", 0.0719, 0.4496, 0.5201], ["Ta", 0.7534, 0.3499, 0.9624], ["O", 0.1496, 0.8894, 0.2722], ["O", 0.6304, 0.7015, 0.807], ["O", 0.3101, 0.6546, 0.2441], ["Y", 0.0074, 0.3487, 0.3486], ["O", 0.4552, 0.8271, 0.3638], ["O", 0.0073, 0.1659, 0.2458], ["Y", 0.5734, 0.5355, 0.4891], ["O", 0.8583, 0.4951, 0.433], ["O", 0.4228, 0.3111, 0.3076], ["O", 0.1983, 0.9747, 0.4801], ["O", 0.2736, 0.1047, 0.6769], ["O", 0.9164, 0.2511, 0.0149], ["O", 0.3896, 0.7849, 0.064], ["Ta", 0.982, 0.6111, 0.477], ["O", 0.5954, 0.9278, 0.9259], ["O", 0.0671, 0.6595, 0.3514], ["Y", 0.2615, 0.4736, 0.6072], ["O", 0.8762, 0.7658, 0.4978], ["O", 0.1466, 0.6811, 0.5685], ["O", 0.2011, 0.5901, 0.7809], ["O", 0.8579, 0.9641, 0.7395], ["O", 0.6306, 0.7271, 0.5276], ["Y", 0.0253, 0.0927, 0.6265], ["O", 0.9566, 0.7161, 0.0944]]}, "run_times": ["r²SCAN and HSE06 on the channel's crystal in our DFT code (8 atoms): 26 s on 16 vCPUs (Intel Xeon).", "melt, quench and vibrations of the glass with PET-MAD, 6 runs (96 atoms): 1,339 to 1,531 s each on 4 vCPUs (AMD EPYC).", "r²SCAN relaxation of the glass in our DFT code, 6 runs (96 atoms): 94 to 526 s each on 16 vCPUs (AMD EPYC, Intel Xeon).", "levels of the glass in our DFT code, once with HSE06 and twice with dielectric-dependent PBE0, 6 runs (96 atoms): 187 to 313 s each on 16 vCPUs (AMD EPYC, Intel Xeon).", "melt and quench of the insulator on the channel with PET-MAD, 10 runs (212 atoms): 615 to 3,014 s each on 16 vCPUs (AMD EPYC, Intel Xeon).", "r²SCAN relaxation of the stack in our DFT code, 10 runs (212 atoms): 126 to 382 s each on 16 vCPUs (AMD EPYC, Intel Xeon)."]}